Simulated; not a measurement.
{"formula": "Ba2Ca2As2O", "space_group": "I4/mmm", "property": "refractive index and optical absorption", "method": {"name": "r²SCAN+rVV10 by independent particles, moved to HSE06's gap, without excitons, local fields, phonons or spin–orbit coupling", "program": "dft", "known_error": "In our tests on 54 crystals with direct gaps over 1.2 eV, it missed the refractive index measured below the gap by 3% on average, while Abbe numbers were about a quarter too high, and absorption near the edge was often only half the measured."}, "notes": ["The onsets share the error of HSE06's gap. In our tests on 150 semiconductors to which it gave 1 to 4 eV, HSE06 missed the measured gap by 0.3 eV on average, and was up to about 1 eV too narrow in ionic ones.", "Coordinates of k are in the reciprocal axes of the conventional cell."], "caution": "Some of these results are doubtful; see the notes after them.", "values": {"refractive_index_at_long_wavelengths": 2.72, "electronic_permittivity": 7.38, "refractive_index_at_589_nm": 2.94, "refractive_index_at_589_nm_by_polarisation": {"across c": 2.94, "along c": 2.93}, "birefringence_at_long_wavelengths": 0.194, "birefringence_at_589_nm": 0.008, "abbe_number": null, "onset_of_direct_absorption_at_1_per_μm_eV": 1.1, "onset_above_band_gap_eV": 0.02, "onset_of_direct_absorption_at_10_per_μm_eV": 2.73, "direct_absorption_at_589_nm_per_μm": 5.3, "efficiency_of_an_ideal_solar_cell_0.5_μm_thick_by_direct_absorption_percent": 31.3}, "structure": {"cell": {"a": 4.692, "c": 16.899}, "sites": [["Ba", "4e", 0, 0, 0.1691], ["Ca", "4c", 0, 0.5, 0], ["As", "4e", 0, 0, 0.375], ["O", "2a", 0, 0, 0]], "relaxed_in": "r²SCAN+rVV10", "starting_structure": "a calculated one, made by putting other elements into a structure from the Materials Project or the Crystallography Open Database and relaxing it with the learned potential PET-OMat"}, "ground_state": {"method": "r²SCAN+rVV10", "program": "dft", "energy_above_hull_meV_per_atom": 0, "magnetic_order": "none"}, "notes_on_the_results": {"notes": ["Every transition is moved up by 0.32 eV, which makes the least direct gap 1.08 eV, as in HSE06. That is also its band gap.", "The transition across r²SCAN+rVV10's least direct gap, at the zone-boundary point k = (0, 0, 1), is allowed: its Kane energy 2|p|²/m is 2.39 eV, as a mean over polarisations (3.6 across c and 0.00 along c). That is summed over the 2 transitions within about 0.03 eV of the lowest.", "Some polarisation reaches 1 per μm at 1.09 eV, and at 1.85 eV all of them do, a spread of 0.76 eV. By axis, it is first reached at 1.09 eV across c and 1.85 eV along c.", "Up to 8 eV, the mean ε₂, smoothed, has peaks of 8.5 at 3.2 eV and 8.8 at 5.6 eV.", "Light of 589 nm lies above the direct gap, so the index there is the real part of a complex one, which we haven't tested and which can change fast with the wavelength. The mean index rises by 0.2823 from 656 to 486 nm, for an Abbe number of 6.9, which doesn't count, since the crystal absorbs at or near those wavelengths.", "Sunlight (AM1.5G) offers 44.5 mA/cm² above the band gap of 1.08 eV, of which a film 500 nm thick on a mirror, with no reflection at its front, absorbs 42.9. With only the radiative loss of a perfect absorber with that gap, a film's efficiency would be 31.3%.", "Spin–orbit coupling, which is left out, narrows the least direct gap by 0.12 eV, and may move the onsets by as much.", "The remaining notes are on the crystal's structure and ground state.", "At its size, the gap in r²SCAN+rVV10 is typically 20 to 40% too narrow, by our tests, and can be under half the real one."]}, "run_times": {"this_property": ["HSE06 single point (7 atoms, 72 k-points): 11 s on 16 vCPUs (Intel Xeon).", "r²SCAN+rVV10 single point with independent-particle optics, 2 runs (7 atoms, 243 k-points): 19 s (1 k-point for the optics, 32 empty bands) and 1.7 min (54 empty bands) on 4 vCPUs (AMD EPYC).", "Together these used 11 vCPU-minutes."]}}